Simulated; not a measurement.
{"formula": "Sr3MnBr8", "space_group": "C222", "property": "band gap", "method": {"name": "HSE06, without phonons or spin–orbit coupling", "program": "dft"}, "notes": ["Excitations within a partly filled d shell can absorb light far below this gap.", "The remaining notes are on the crystal's structure and ground state.", "r²SCAN+U+rVV10 can choose the wrong magnetic order, or give one to a crystal that really has none."], "caution": "The crystal's structure or ground state is in some doubt; see the notes after the results.", "values": {"band_gap_eV": 4.94, "gap_type": "direct", "valence_top_at": "Γ", "conduction_bottom_at": "Γ", "least_direct_gap_eV": 4.94, "sizes_of_the_largest_moments_within_atomic_spheres_μB": {"Mn": 4.58}}, "structure": {"cell": {"a": 8.427, "b": 12.406, "c": 8.512}, "sites": [["Sr", "2a", 0, 0, 0], ["Sr", "4k", 0.25, 0.25, 0.7441], ["Mn", "2d", 0, 0, 0.5], ["Br", "4g", 0, 0.2442, 0], ["Br", "4h", 0, 0.217, 0.5], ["Br", "8l", 0.2324, 0.005, 0.7265]], "relaxed_in": "r²SCAN+U+rVV10 (U = 1.7 eV on Mn)", "starting_structure": "a calculated one from the Alexandria database"}, "ground_state": {"method": "r²SCAN+U+rVV10", "program": "dft", "energy_above_hull_meV_per_atom": 84, "band_gap_eV": 4.27, "magnetic_order": "ferromagnetic", "kind_of_order_is_decided_in_this_method": false}, "notes_on_the_results": {"notes": ["Both edges belong to the majority spin.", "The remaining notes are on the crystal's structure and ground state.", "The magnetic order is undecided, since the lowest states are too close to rank with confidence. The spins lie 7.5 Å or more apart and hardly couple, so they would be paramagnetic at all but the lowest temperatures.", "The gap depends on the order: in r²SCAN+U+rVV10 and on the same k-points, another state, with opposed spins and no net moment, has a gap that is 0.18 eV wider."], "on_the_method": {"known_error": "We have no test on such salts of divalent manganese, and in our tests on ten ionic halides without moments, to which it gave 4 to 6 eV, HSE06 was 1.1 to 2.6 eV narrower than the measured band gap."}}, "run_times": {"this_property": ["HSE06 single point with band energies (12 atoms, 3×3×3 k-mesh, bands at 6 k-points, spin-polarised): 91 s on 16 vCPUs (Intel Xeon)."]}}